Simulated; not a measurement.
{"material": "amorphous SiO₂/largely crystalline HfO₂ with an oxide layer of 50% Ge and 50% In", "family": "dipole layers between amorphous silica and largely crystalline hafnia", "design": {"dopant": "In", "codopant": "Ge", "share": 50}, "added_cations_1e14_per_cm2": {"Ge": 3.63, "In": 3.63}, "method": "Learned potentials made this structure. NEP89 quenched the two films, and PET-MAD relaxed them, and then, with every mass set to 25 u, melted the middle of the stack at 5000 K, held it at 3200 K for 4.5 ps, cooled it to 1400 K in 9 ps and then to 100 K, and relaxed it. r²SCAN at 500 eV (PAW, Γ point, dipole correction) then relaxed it for up to 12 steps, towards 0.12 eV/Å. Atoms tagged 0 stayed where the potentials put them, and those tagged 2 moved as one body. The undoped stacks' and crystalline oxides' values were calculated beforehand in the DFT code, with the same PAW files. A threshold shift is the vacuum step of a blank, which is the same stack with a layer of HfO₂, less this stack's.", "check_against_measurements": "This method missed its check: for six elements, differences between mean shifts were 0.32 V off, where 0.25 was allowed and predicting no change gives 0.44. That supports a large change's direction, and not its size. The other quantities are unchecked. No measured shift was compared for Ge. No measured shift was compared for In.", "limits": "There is no silicon channel, gate metal or fixed charge, and the layer was put at the interface by hand. The potentials have no explicit long-range electrostatics. PET-MAD's energies favour large dipoles more than r²SCAN's do, so it probably exaggerates differences between layers. The slab's free faces can set its gap. The melt's height is fixed by an assumed volume for each oxide, which the added thickness mostly repeats.", "note": "This is one small glass. Its step scatters from glass to glass by 0.6 to 1.2 V, depending on the layer, so only the mean of many is a prediction. A state's shares are as the DFT code divides it among the atoms, and another division would give other shares.", "zero_of_the_shifts": "The blank only adds HfO₂ to HfO₂, which should shift nothing, yet its vacuum step lies 0.26 ± 0.05 V from that of the stack with no layer, for an unknown cause. So the zero of these shifts is unsure by about that much, and those from the blank were mostly more negative than the measured ones. This layer's mean shift is negative from the blank and positive from the stack with no layer, so the calculation doesn't show which way it moves a threshold.", "threshold_shift_of_all_cells_V": {"mean": -0.031, "standard_error": 0.067, "cells": 126, "mean_from_the_stack_with_no_layer": 0.234}, "r2SCAN": {"vacuum_step_hafnia_less_silica_eV": -1.846, "slab_gap_eV": 3.918, "highest_filled_state_shares": {"Si": 0.03, "O": 0.95, "Hf": 0.0, "In": 0.01, "Ge": 0.0}, "lowest_empty_state_shares": {"Si": 0.04, "O": 0.57, "Hf": 0.08, "In": 0.27, "Ge": 0.05}, "threshold_shift_V": 0.367, "largest_force_left_eV_per_angstrom": 0.115, "dopants": {"Ge": {"effective_coordination_number": 4.16, "oxygen_bond_angstrom": 1.76, "share_of_its_oxygens_on_Si": 0.27, "share_of_its_oxygens_on_Hf": 0.47}, "In": {"effective_coordination_number": 4.76, "oxygen_bond_angstrom": 2.106, "share_of_its_oxygens_on_Si": 0.38, "share_of_its_oxygens_on_Hf": 0.62}}, "Si_O_Si_bridges": 41, "oxygens_on_one_Si": 14, "O_O_bonds": 0}, "structure_from_the_learned_potentials": {"cell_angstrom": [10.5, 10.5, 29.0], "elements": "Si O Si O O O O O O Si O O Si O O O Si O O O Si O O O Si O O O O O Si O Si Si Si Si Si Si O O O O O Si Si O O O Si O O Si O Si Si O O Si O Si O O O O Si O O O O O Si O O Hf O O O O O O O O Hf Hf O Hf O O Hf O O O O O O O O O Hf Hf Hf Hf Hf Hf Hf O Hf O O O O O Hf Hf Hf Hf O O O Hf O O O Hf O O O Hf O O O O O Hf Hf O O O O Hf O Hf O O O O O In Ge O O Ge In O O In O O O O O In O Ge O Ge", "tags": "0010100110000100011111110000010100001110001101101101011001100100011011102112212211121121212121122212121112211112112122112222112222121221121212211111111111111111111111", "positions_angstrom": [[4.132, 8.754, 5.904], [2.688, 8.373, 5.202], [9.072, 10.258, 11.988], [7.721, 10.191, 6.265], [1.356, 5.0, 16.178], [3.812, 10.216, 6.512], [1.936, 1.716, 6.022], [4.307, 2.622, 10.239], [7.105, 6.485, 12.163], [5.612, 3.394, 6.616], [0.353, 2.418, 8.112], [10.269, 0.332, 6.618], [8.254, 7.881, 8.439], [9.823, 2.719, 10.295], [8.756, 3.938, 7.874], [3.432, 5.638, 8.322], [9.342, 2.672, 8.706], [1.917, 1.636, 10.644], [9.621, 6.288, 11.487], [6.978, 2.826, 10.371], [5.58, 6.309, 11.529], [5.516, 5.063, 10.45], [5.878, 2.448, 12.603], [1.433, 6.31, 10.036], [0.407, 1.832, 6.574], [3.043, 1.366, 8.292], [9.001, 9.326, 8.422], [4.945, 4.82, 6.192], [0.233, 7.231, 5.524], [1.006, 7.643, 12.491], [9.237, 6.753, 5.962], [3.153, 8.096, 9.803], [8.638, 3.799, 6.248], [2.546, 6.866, 8.947], [3.883, 5.871, 6.767], [1.753, 7.31, 6.049], [0.79, 6.334, 11.542], [7.346, 2.44, 11.93], [5.305, 7.825, 10.95], [9.83, 2.774, 5.747], [2.514, 5.866, 5.872], [5.71, 3.415, 8.22], [0.299, 2.172, 12.748], [3.549, 9.811, 13.884], [7.04, 8.724, 6.046], [8.206, 3.582, 12.591], [9.832, 10.062, 13.416], [8.46, 1.379, 8.228], [5.603, 3.523, 9.838], [8.516, 8.765, 11.72], [4.424, 7.41, 6.792], [8.306, 7.21, 11.344], [5.634, 8.903, 5.242], [7.253, 1.438, 15.982], [0.382, 1.734, 11.141], [9.16, 6.843, 7.585], [8.917, 5.226, 5.534], [3.343, 1.36, 9.894], [7.866, 7.202, 9.806], [3.354, 1.25, 6.723], [6.888, 8.104, 7.568], [1.155, 5.003, 12.358], [7.098, 3.296, 5.951], [4.581, 2.198, 6.212], [8.854, 0.055, 7.378], [10.241, 0.236, 10.968], [3.602, 9.002, 12.472], [1.863, 7.658, 7.669], [7.932, 0.899, 12.009], [10.094, 3.067, 17.623], [4.036, 8.881, 10.904], [8.114, 7.74, 5.299], [9.21, 1.522, 23.744], [10.059, 5.01, 16.97], [7.875, 4.881, 20.117], [6.401, 1.52, 23.794], [9.211, 5.024, 23.741], [8.147, 1.603, 20.147], [1.471, 3.271, 21.982], [3.966, 8.521, 23.745], [5.767, 9.692, 18.896], [1.597, 7.775, 15.687], [0.342, 8.418, 14.178], [0.005, 10.269, 23.37], [2.743, 4.967, 20.214], [3.85, 3.264, 19.626], [3.961, 1.527, 23.74], [9.428, 4.823, 15.039], [7.839, 1.522, 22.271], [5.226, 1.684, 19.321], [4.002, 6.77, 21.785], [1.332, 1.507, 16.178], [9.217, 8.523, 23.744], [5.115, 4.931, 19.246], [0.217, 8.586, 20.064], [3.958, 5.024, 23.745], [6.4, 5.02, 23.795], [3.996, 3.278, 21.785], [9.282, 3.386, 19.629], [5.255, 6.771, 23.37], [5.38, 8.909, 16.918], [2.59, 5.022, 22.269], [6.78, 6.001, 18.665], [3.689, 6.644, 19.528], [9.746, 6.949, 19.682], [6.721, 3.272, 21.981], [0.008, 6.771, 23.366], [5.151, 7.27, 18.22], [2.454, 6.752, 18.026], [7.403, 2.196, 17.419], [2.877, 1.467, 20.243], [9.247, 3.27, 21.787], [8.804, 8.704, 16.825], [6.965, 0.804, 18.74], [7.838, 5.022, 22.27], [3.904, 10.359, 19.564], [9.25, 10.27, 21.786], [1.152, 5.022, 23.792], [8.802, 10.052, 18.496], [10.203, 10.471, 19.822], [1.151, 1.52, 23.798], [6.408, 8.523, 23.796], [6.725, 10.27, 21.978], [5.251, 3.272, 23.368], [3.932, 6.189, 15.546], [1.198, 0.232, 18.41], [6.726, 6.773, 21.984], [5.258, 10.27, 23.369], [1.474, 10.272, 21.982], [4.001, 10.268, 21.788], [3.841, 3.595, 14.212], [9.251, 6.773, 21.784], [2.557, 2.992, 18.153], [2.594, 8.522, 22.271], [2.587, 1.522, 22.271], [9.114, 7.652, 14.909], [7.03, 7.688, 16.53], [1.477, 6.773, 21.976], [10.279, 9.732, 15.944], [0.001, 3.27, 23.371], [7.954, 5.207, 17.297], [7.843, 8.522, 22.272], [1.158, 8.52, 23.794], [3.126, 8.549, 20.144], [1.961, 9.881, 14.365], [8.494, 1.6, 15.027], [7.009, 10.338, 16.601], [1.847, 9.845, 16.571], [4.601, 5.177, 14.27], [4.473, 9.184, 15.086], [9.847, 7.157, 17.588], [2.391, 6.354, 16.345], [10.45, 1.139, 14.685], [5.802, 1.798, 15.383], [4.526, 6.006, 12.724], [10.016, 4.153, 13.15], [3.878, 0.863, 13.585], [10.351, 5.075, 19.177], [4.062, 10.439, 10.358], [3.63, 9.84, 17.586], [0.25, 1.996, 19.746], [7.717, 6.078, 15.189], [7.863, 7.518, 19.486], [4.88, 2.209, 13.972], [6.231, 4.878, 14.709], [1.113, 2.044, 17.924]]}, "structure_after_r2SCAN": {"cell_angstrom": [10.5, 10.5, 29.0], "elements": "Si O Si O O O O O O Si O O Si O O O Si O O O Si O O O Si O O O O O Si O Si Si Si Si Si Si O O O O O Si Si O O O Si O O Si O Si Si O O Si O Si O O O O Si O O O O O Si O O Hf O O O O O O O O Hf Hf O Hf O O Hf O O O O O O O O O Hf Hf Hf Hf Hf Hf Hf O Hf O O O O O Hf Hf Hf Hf O O O Hf O O O Hf O O O Hf O O O O O Hf Hf O O O O Hf O Hf O O O O O In Ge O O Ge In O O In O O O O O In O Ge O Ge", "tags": "0010100110000100011111110000010100001110001101101101011001100100011011102112212211121121212121122212121112211112112122112222112222121221121212211111111111111111111111", "positions_angstrom": [[4.132, 8.754, 5.904], [2.688, 8.373, 5.202], [9.108, 10.208, 11.874], [7.721, 10.191, 6.265], [1.454, 4.886, 15.957], [3.812, 10.216, 6.512], [1.936, 1.716, 6.022], [4.324, 2.609, 10.24], [7.134, 6.466, 12.151], [5.612, 3.394, 6.616], [0.353, 2.418, 8.112], [10.269, 0.332, 6.618], [8.254, 7.881, 8.439], [9.855, 2.703, 10.288], [8.756, 3.938, 7.874], [3.432, 5.638, 8.322], [9.342, 2.672, 8.706], [1.966, 1.546, 10.628], [9.648, 6.226, 11.472], [6.999, 2.769, 10.313], [5.628, 6.295, 11.462], [5.583, 5.034, 10.419], [5.904, 2.361, 12.536], [1.398, 6.268, 9.94], [0.407, 1.832, 6.574], [3.043, 1.366, 8.292], [9.001, 9.326, 8.422], [4.945, 4.82, 6.192], [0.233, 7.231, 5.524], [1.102, 7.575, 12.355], [9.237, 6.753, 5.962], [3.164, 8.067, 9.804], [8.638, 3.799, 6.248], [2.546, 6.866, 8.947], [3.883, 5.871, 6.767], [1.753, 7.31, 6.049], [0.825, 6.261, 11.453], [7.367, 2.369, 11.864], [5.384, 7.803, 10.847], [9.83, 2.774, 5.747], [2.514, 5.866, 5.872], [5.71, 3.415, 8.22], [0.333, 2.076, 12.662], [3.605, 9.774, 13.755], [7.04, 8.724, 6.046], [8.207, 3.534, 12.516], [9.91, 10.001, 13.272], [8.46, 1.379, 8.228], [5.625, 3.494, 9.824], [8.548, 8.716, 11.633], [4.424, 7.41, 6.792], [8.34, 7.156, 11.306], [5.634, 8.903, 5.242], [7.29, 1.319, 15.81], [0.42, 1.663, 11.06], [9.16, 6.843, 7.585], [8.917, 5.226, 5.534], [3.392, 1.333, 9.872], [7.885, 7.133, 9.777], [3.354, 1.25, 6.723], [6.888, 8.104, 7.568], [1.22, 4.915, 12.218], [7.098, 3.296, 5.951], [4.581, 2.198, 6.212], [8.854, 0.055, 7.378], [10.248, 0.19, 10.824], [3.68, 8.963, 12.364], [1.863, 7.658, 7.669], [7.953, 0.83, 11.91], [10.213, 2.914, 17.391], [4.116, 8.864, 10.818], [8.114, 7.74, 5.299], [9.366, 1.343, 23.51], [10.154, 4.869, 16.754], [7.997, 4.707, 19.892], [6.557, 1.341, 23.56], [9.367, 4.845, 23.508], [8.305, 1.394, 19.927], [1.627, 3.092, 21.749], [4.122, 8.342, 23.511], [5.874, 9.514, 18.662], [1.654, 7.677, 15.515], [0.41, 8.35, 14.009], [0.161, 10.09, 23.137], [2.885, 4.785, 19.983], [3.993, 3.094, 19.395], [4.117, 1.348, 23.506], [9.528, 4.728, 14.837], [7.994, 1.342, 22.038], [5.366, 1.506, 19.13], [4.158, 6.591, 21.552], [1.443, 1.382, 15.986], [9.373, 8.344, 23.511], [5.252, 4.751, 19.026], [0.35, 8.438, 19.804], [4.114, 4.845, 23.512], [6.556, 4.841, 23.562], [4.152, 3.099, 21.552], [9.38, 3.212, 19.378], [5.411, 6.592, 23.137], [5.464, 8.742, 16.713], [2.746, 4.843, 22.036], [6.901, 5.83, 18.447], [3.813, 6.47, 19.306], [9.888, 6.788, 19.449], [6.877, 3.092, 21.748], [0.164, 6.592, 23.133], [5.267, 7.093, 18.024], [2.529, 6.615, 17.848], [7.534, 2.039, 17.258], [3.006, 1.297, 20.008], [9.403, 3.091, 21.554], [8.88, 8.542, 16.63], [7.083, 0.622, 18.537], [7.994, 4.842, 22.037], [4.03, 10.184, 19.35], [9.406, 10.091, 21.553], [1.307, 4.843, 23.559], [8.902, 9.866, 18.288], [10.304, 10.322, 19.595], [1.307, 1.341, 23.564], [6.563, 8.344, 23.563], [6.88, 10.091, 21.745], [5.406, 3.092, 23.135], [4.025, 6.166, 15.422], [1.301, 0.095, 18.203], [6.882, 6.594, 21.751], [5.414, 10.09, 23.136], [1.63, 10.093, 21.749], [4.157, 10.089, 21.554], [3.869, 3.557, 14.109], [9.407, 6.594, 21.551], [2.704, 2.834, 17.92], [2.749, 8.343, 22.037], [2.743, 1.343, 22.038], [9.181, 7.551, 14.688], [7.116, 7.532, 16.32], [1.633, 6.594, 21.743], [10.332, 9.621, 15.786], [0.157, 3.091, 23.137], [8.055, 5.043, 17.071], [7.998, 8.342, 22.038], [1.313, 8.341, 23.56], [3.266, 8.371, 19.936], [2.018, 9.796, 14.209], [8.49, 1.49, 14.803], [7.072, 10.208, 16.389], [1.926, 9.724, 16.385], [4.649, 5.125, 14.15], [4.548, 9.134, 14.917], [9.954, 6.99, 17.359], [2.448, 6.261, 16.163], [10.478, 1.061, 14.578], [5.802, 1.722, 15.321], [4.551, 6.009, 12.637], [10.064, 4.049, 12.947], [3.893, 0.834, 13.477], [10.467, 4.901, 18.965], [4.155, 10.415, 10.267], [3.709, 9.637, 17.401], [0.378, 1.857, 19.529], [7.814, 5.939, 14.944], [8.001, 7.348, 19.272], [4.901, 2.161, 13.904], [6.27, 4.772, 14.565], [1.238, 1.912, 17.729]]}, "run_times": ["melt and quench of 2 cells with the learned potential PET-MAD, 64 runs (166 atoms): 2,093 to 8,731 s each on 4 vCPUs (AMD EPYC, Intel Xeon).", "r²SCAN relaxation, 128 runs (166 atoms): 123 to 1,197 s each on 16 vCPUs (AMD EPYC, Intel Xeon).", "HSE06 single point, 4 runs (166 atoms): 577 to 977 s each on 16 vCPUs (AMD EPYC, Intel Xeon)."]}